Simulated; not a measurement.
{"formula": "Zn3WN4", "space_group": "Pmn2_1", "property": "piezoelectric response", "method": {"name": "r²SCAN, from the Berry phases and stresses of strained cells, the Born charges and the vibrations at Γ, at 0 K", "program": "dft", "known_error": "In our tests of r²SCAN on three crystals like wurtzite, d₃₃ was 2 to 20% from the measured one, and a soft crystal's coefficients, or those whose electrons' and atoms' parts largely cancel, can be much further off."}, "notes": ["The coefficients are the independent ones of one domain, in Voigt's notation, with x along a and y in the plane of a and b. e is for a held strain, and d for a free crystal.", "The values leave out spin–orbit coupling.", "The remaining notes are on the crystal's structure and ground state.", "The gap in r²SCAN is typically 20 to 30% too narrow, by our tests."], "values": {"largest_longitudinal_e_C_per_m2": 0.62, "largest_longitudinal_d_pC_per_N": 3.7, "largest_shear_d_pC_per_N": 5.1, "size_of_hydrostatic_d_pC_per_N": 0.0, "largest_longitudinal_g_mV_m_per_N": 29.4, "largest_thickness_coupling_k2_percent": 1.1, "largest_shear_thickness_coupling_k2_percent": 1.7, "largest_clamped_film_e31f_C_per_m2": 0.58, "largest_harvesting_figure_GPa": 2.7, "e_C_per_m2": {"e15": 0.13, "e24": 0.27, "e31": 0.34, "e32": 0.27, "e33": -0.62}, "d_pC_per_N": {"d15": 2.2, "d24": 4.6, "d31": 2.1, "d32": 1.6, "d33": -3.7}, "elastic_constants_GPa": {"C11": 257, "C12": 124, "C13": 107, "C22": 254, "C23": 106, "C33": 276, "C44": 59.3, "C55": 61.6, "C66": 63.9}}, "structure": {"cell": {"a": 6.514, "b": 5.635, "c": 5.308}, "sites": [["Zn", "2a", 0, 0.1676, 0], ["Zn", "4b", 0.2486, 0.3324, 0.4992], ["W", "2a", 0, 0.83, 0.4999], ["N", "2a", 0, 0.1433, 0.6162], ["N", "2a", 0, 0.8292, 0.1496], ["N", "4b", 0.2366, 0.6735, 0.6158]], "relaxed_in": "r²SCAN", "starting_structure": "a calculated one from the Materials Project"}, "ground_state": {"method": "r²SCAN", "program": "dft", "energy_above_hull_meV_per_atom": 0, "magnetic_order": "none"}, "notes_on_the_results": {"notes": ["The longitudinal e is largest in size along c, at −0.62 C/m². Of that, +1.25 comes from the electrons with the atoms held, and −1.87 from the atoms' shifts, to which the vibration at 729 cm⁻¹ (92% N, by kinetic energy) gives −0.94.", "A plate's most nearly longitudinal thickness vibration has a coupling k² of up to 1.1%, with the plate's normal along c. Along it, the static permittivity with the cell held is 13.7, and the stiffness against stretching is 276 GPa. A shear thickness vibration's k² is up to 1.7%, with the normal along (x, y, z) = (0.00, 0.53, 0.85).", "In a film that its substrate holds in the plane, the transverse coefficient e₃₁,f, which is the charge on its faces for a stretch in the plane, is up to 0.58 C/m² in size, with the film's normal along c. The harvesting figure e₃₁,f²/ε is up to 2.7 GPa, with the normal along c, where the film's relative permittivity is 13.8.", "In size, the largest longitudinal d is 3.7 pC/N, along c. The largest voltage coefficient g of a plate with electrodes on its faces, which is d over the free crystal's permittivity, both along its normal, is 29.4 mV m/N, along c. The largest shear coefficient of any cut is 5.1 pC/N in size, with the field along (x, y, z) = (0.00, 0.50, 0.86), and the shear in a plane that contains the field. The hydrostatic coefficient, which is the polarisation that an equal pressure on all sides gives, is 0.0 pC/N in size. For a field along the polar axis, in whichever sense gives the larger result, the least of the three principal strain coefficients is −2.1 pC/N."]}, "run_times": {"this_property": ["r²SCAN DFPT Γ-point phonons, permittivity and Born charges with their ground state (16 atoms, 48 k-points, 288-point k-mesh for the field's response in a reduced basis): 4.0 min on 16 vCPUs (AMD EPYC).", "r²SCAN single point with Berry-phase polarisation, 7 runs (16 atoms, 100 k-points): 48 s to 1.9 min each on 4 vCPUs (Intel Xeon), summing to 9.3 min.", "Together these used 1.7 vCPU-hours."]}}